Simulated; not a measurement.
{"formula": "Na4Mn2O5", "space_group": "Fddd", "property": "orbital make-up of the electronic states", "method": {"name": "r²SCAN+U (U = 1.7 eV on Mn), with Löwdin's projections of the states", "program": "our DFT code", "known_error": "In our tests on eleven compounds of Cr to Ni, VASP's U, which acts on other orbitals than our DFT code's, gave the d states 1 to 9 points more of the valence edge, in one made the lowest empty state another band's, and moved the d states' centre up by up to 0.4 eV and the anion's p down by up to 0.6 in the five where those were compared, while another choice of orbitals often changes a share by 10 to 60% of itself."}, "notes": ["Our DFT code projects the states on free atoms' orbitals, made orthogonal by Löwdin's method, and our own script averages over energy, so counts and shares are approximate.", "A shell's centre is the mean energy of the middle 80% of its filled states, over all its element's atoms, and its marks are the means around their 10% and 90% points. Its count includes its share of the bonds, so a formally empty shell has one too.", "What a shell has below the lowest energy that is counted, as in the 2s bands of N, O and F, is left out, so its count can be short.", "Energies are from the valence-band top, and states are counted down to −12 eV. A shell may have gaps between its marks, so its centre is a mean and needn't be a level. Weight in a distant band can pull a mark far out, and the centre too.", "The U lowers the filled states of the shell that it acts on and raises the empty ones, so these figures depend on its size.", "The shares of the highest filled and the lowest empty state are means over any states that are degenerate with them. Those within 0.3 eV can differ, since a flatter band nearby can outweigh that state.", "The rest of the states lies in shells that aren't named, such as most elements' outer s, or in no orbital, as between the atoms. Most metals' empty p shells aren't projected on, so their neighbours' counts and shares take in part of that weight.", "The remaining notes are on the crystal's structure and ground state.", "In our tests on oxides, the gap in r²SCAN with a U missed measured ones by 0.5 eV on average, and was about as often too wide as too narrow.", "r²SCAN+U can choose the wrong magnetic order, or give one to a crystal that really has none."], "caution": "The crystal's structure or ground state is in some doubt; see the notes after the results.", "values": {"filled_shells": {"Mn 3d": {"electrons_per_atom": 5.0, "centre_eV": -3.1, "lower_mark_eV": -4.9, "upper_mark_eV": -0.4}, "O 2p": {"electrons_per_atom": 5.2, "centre_eV": -2.53, "lower_mark_eV": -4.5, "upper_mark_eV": -0.6}}, "shares_within_0.3_eV_of_the_valence_band_top_percent": {"O 2p": 48, "Mn 3d": 44, "the rest": 8}, "shares_within_0.3_eV_of_the_conduction_band_bottom_percent": {"Mn 3d": 55, "O 2p": 36, "the rest": 9}, "shares_of_the_highest_filled_state_percent": {"O 2p": 51, "Mn 3d": 42, "the rest": 7}, "shares_of_the_lowest_empty_state_percent": {"Mn 3d": 56, "O 2p": 33, "the rest": 11}}, "structure": {"origin_choice": 2, "cell": {"a": 5.738, "b": 9.353, "c": 19.584}, "sites": [["Na", "32h", 0.1214, 0.3746, 0.4651], ["Mn", "16f", 0.125, 0.3462, 0.125], ["O", "8a", 0.125, 0.125, 0.125], ["O", "16g", 0.125, 0.125, 0.3096], ["O", "16g", 0.125, 0.125, 0.4414]], "relaxed_in": "r²SCAN+U (U = 1.7 eV on Mn)", "starting_structure": "a measured one from the Crystallography Open Database"}, "ground_state": {"method": "r²SCAN+U", "program": "our DFT code", "energy_above_hull_meV_per_atom": 0, "magnetic_order": "antiferromagnetic"}, "notes_on_the_results": {"notes": ["The remaining notes are on the crystal's structure and ground state.", "The electrons with a U may settle in several states, and this is the lowest that a search found in this cell."]}, "run_times": {"this_property": ["Our DFT code, r²SCAN+U single point with density of states (22 atoms, 6×6×6 k-mesh, 12×12×12 k-mesh for the density of states, spin-polarised): 4.1 min on 16 vCPUs (AMD EPYC)."]}}